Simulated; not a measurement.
{"formula": "CrTi3Sn2(PO4)6", "space_group": "R3", "property": "band gap and magnetic moments under pressure", "method": {"name": "r²SCAN+U (U = 1 eV on Cr and 1.4 eV on Ti), from cells of slightly less and more volume with the shape and atoms relaxed, at 0 K", "program": "dft", "known_error": "In our tests of r²SCAN on nine mostly stiff crystals without moments, the gap's dE/d ln V was on average 1.0 eV from the measured one and its dE/dP 7 meV per GPa, though a soft crystal's error per GPa can be many times that, and those tests say nothing of a magnet's slopes."}, "notes": ["The slopes leave out spin–orbit coupling, which can change them.", "The remaining notes are on the crystal's structure and ground state.", "In our tests on oxides, the gap in r²SCAN with a U missed measured ones by 0.5 eV on average, and was about as often too wide as too narrow.", "r²SCAN+U can choose the wrong magnetic order, or give one to a crystal that really has none."], "caution": "Some of these results are doubtful; see the notes after them.", "structure": {"cell": {"a": 8.419, "c": 22.997}, "sites": [["Cr", "3a", 0, 0, 0.006], ["Ti", "3a", 0, 0, 0.2047], ["Ti", "3a", 0, 0, 0.5061], ["Ti", "3a", 0, 0, 0.7056], ["Sn", "3a", 0, 0, 0.3692], ["Sn", "3a", 0, 0, 0.8726], ["P", "9b", 0.0003, 0.7096, 0.6035], ["P", "9b", 0.0073, 0.2851, 0.101], ["O", "9b", 0.0249, 0.8243, 0.5479], ["O", "9b", 0.0773, 0.2207, 0.05], ["O", "9b", 0.0603, 0.2181, 0.7571], ["O", "9b", -0.0153, 0.8075, 0.2569], ["O", "9b", 0.1654, 0.7222, 0.3227], ["O", "9b", 0.1455, 0.4777, 0.8249], ["O", "9b", 0.1579, 0.4914, 0.1097], ["O", "9b", 0.1921, 0.7262, 0.6117]], "relaxed_in": "r²SCAN+U (U = 1 eV on Cr and 1.4 eV on Ti)", "starting_structure": "a calculated one from the Materials Project"}, "values": {"gap_slope_with_pressure_meV_per_GPa": null, "gap_slope_with_log_volume_eV": null, "least_direct_gap_slope_with_log_volume_eV": null, "log_moment_slope_with_log_volume": 0.0, "hydrostatic_bulk_modulus_GPa": 54.4}, "ground_state": {"method": "r²SCAN+U", "program": "dft", "energy_above_hull_meV_per_atom": 7, "band_gap_eV": 0.44, "band_gap_with_spin_orbit_eV": 0.44, "magnetic_order": "ferromagnetic", "kind_of_order_is_decided_in_this_method": false}, "notes_on_the_results": {"notes": ["With 2% less and more volume (steps of 0.02 in ln V), and the shape and atoms relaxed, in the same magnetic order, the pressure changes by +1.06 and −1.11 GPa, which is a bulk modulus of 54.4 GPa. Each 1% of volume changes a by 0.41% and c by 0.17%.", "The r²SCAN+U gap changes by −4 meV when squeezed and by +13 meV when stretched. Those make no single slope. The squeezed side alone gives a dE/d ln V of 0.18 eV and the stretched side 0.66, and neither counts as a result.", "The least direct gap changes by −2 meV when squeezed and by +13 meV when stretched. Those make no single slope. The squeezed side alone gives a dE/d ln V of 0.08 eV and the stretched side 0.67, and neither counts as a result.", "The integral of the spin density's size, which is 0.12 μB per atom, changes by −0.04% when squeezed and by −0.04% when stretched, so d ln m/d ln V is 0.00. The net moment doesn't change.", "Its elastic constants didn't settle whether the structure is mechanically stable, and these results are for it with its symmetry kept.", "The remaining notes are on the crystal's structure and ground state.", "The crystal's relaxation moved far from the starting structure.", "Started from a learned potential's guess instead, DFT relaxes the crystal into another form, with space group R3 and 13.20 Å³ per atom, which is 5 meV per atom lower.", "Another structure of this formula, one from the Materials Project in space group R3 too but with its atoms arranged differently, lies 5 meV per atom below the crystal.", "The magnetic order is undecided, since the lowest states are too close to rank with confidence."]}, "run_times": {"this_property": ["r²SCAN+U relaxation in a fixed cell, 7 runs (36 atoms, 98 k-points, spin-polarised): from 86 s (4 steps) to 3.8 min (9 steps) on 16 vCPUs (AMD EPYC), summing to 17 min.", "r²SCAN+U single point with band energies, 3 runs (36 atoms, 98 k-points, spin-polarised): from 41 s to 61 s (both of those: bands at 32 k-points) on 16 vCPUs (AMD EPYC), summing to 2.7 min.", "Together these used 5.3 vCPU-hours."]}}